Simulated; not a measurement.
{"material": "amorphous SiO₂/largely crystalline HfO₂ with an oxide layer of 50% Ga and 50% In", "family": "dipole layers between amorphous silica and largely crystalline hafnia", "design": {"dopant": "Ga", "codopant": "In", "share": 50}, "added_cations_1e14_per_cm2": {"Ga": 3.63, "In": 3.63}, "method": "Learned potentials made this structure. NEP89 quenched the two films, and PET-MAD relaxed them, and then, with every mass set to 25 u, melted the middle of the stack at 5000 K, held it at 3200 K for 4.5 ps, cooled it to 1400 K in 9 ps and then to 100 K, and relaxed it. r²SCAN at 500 eV (PAW, Γ point, dipole correction) then relaxed it for up to 12 steps, towards 0.12 eV/Å. Atoms tagged 0 stayed where the potentials put them, and those tagged 2 moved as one body. The undoped stacks' and crystalline oxides' values were calculated beforehand in the DFT code, with the same PAW files. A threshold shift is the vacuum step of a blank, which is the same stack with a layer of HfO₂, less this stack's.", "check_against_measurements": "This method missed its check: for six elements, differences between mean shifts were 0.32 V off, where 0.25 was allowed and predicting no change gives 0.44. That supports a large change's direction, and not its size. The other quantities are unchecked. No measured shift was compared for Ga. No measured shift was compared for In.", "limits": "There is no silicon channel, gate metal or fixed charge, and the layer was put at the interface by hand. The potentials have no explicit long-range electrostatics. PET-MAD's energies favour large dipoles more than r²SCAN's do, so it probably exaggerates differences between layers. The slab's free faces can set its gap. The melt's height is fixed by an assumed volume for each oxide, which the added thickness mostly repeats.", "note": "This is one small glass. Its step scatters from glass to glass by 0.6 to 1.2 V, depending on the layer, so only the mean of many is a prediction. A state's shares are as the DFT code divides it among the atoms, and another division would give other shares.", "zero_of_the_shifts": "The blank only adds HfO₂ to HfO₂, which should shift nothing, yet its vacuum step lies 0.26 ± 0.05 V from that of the stack with no layer, for an unknown cause. So the zero of these shifts is unsure by about that much, and those from the blank were mostly more negative than the measured ones. This layer's mean shift is negative from the blank and positive from the stack with no layer, so the calculation doesn't show which way it moves a threshold.", "threshold_shift_of_all_cells_V": {"mean": -0.091, "standard_error": 0.069, "cells": 128, "mean_from_the_stack_with_no_layer": 0.173}, "r2SCAN": {"vacuum_step_hafnia_less_silica_eV": -1.816, "slab_gap_eV": 3.222, "highest_filled_state_shares": {"O": 0.95, "Si": 0.03, "Hf": 0.01, "Ga": 0.01, "In": 0.01}, "lowest_empty_state_shares": {"O": 0.55, "Si": 0.02, "Hf": 0.09, "Ga": 0.02, "In": 0.33}, "threshold_shift_V": 0.841, "largest_force_left_eV_per_angstrom": 0.115, "dopants": {"Ga": {"effective_coordination_number": 4.35, "oxygen_bond_angstrom": 1.883, "share_of_its_oxygens_on_Si": 0.24, "share_of_its_oxygens_on_Hf": 0.88}, "In": {"effective_coordination_number": 4.49, "oxygen_bond_angstrom": 2.107, "share_of_its_oxygens_on_Si": 0.2, "share_of_its_oxygens_on_Hf": 0.87}}, "Si_O_Si_bridges": 41, "oxygens_on_one_Si": 14, "O_O_bonds": 0}, "structure_from_the_learned_potentials": {"cell_angstrom": [10.5, 10.5, 29.0], "elements": "O O O O O O Si O Si Si Si O O O O O Si Si Si O O O O O O Si Si Si O O O Si O O O O Si O O O O Si O O O O Si Si O O Si Si O O Si O O O O O Si Si Si Si O O O Si O O O Si O O Hf O O Hf O Hf O O O Hf O Hf O O O O Hf O Hf Hf Hf Hf O O O O O O Hf O O O Hf O Hf O O O O Hf O O Hf Hf O O O Hf O O Hf O Hf O O O Hf Hf O O O Hf Hf O O O O Hf O O Ga Ga In O O O O In O O O O O O In In O Ga O Ga", "tags": "10111001101101000101001001100010000101111001000010001111001111100101010121112212222122111221211121121122211112112222121221122112211122122111222111111111111111111111", "positions_angstrom": [[7.686, 2.42, 10.097], [5.072, 6.774, 6.571], [6.479, 5.707, 9.971], [6.362, 3.633, 12.219], [9.775, 6.614, 14.269], [7.881, 7.636, 6.234], [1.552, 8.604, 6.576], [5.9, 9.1, 10.612], [4.889, 5.159, 9.716], [4.148, 9.952, 6.408], [9.851, 2.816, 14.106], [3.88, 5.749, 10.839], [2.979, 3.093, 6.478], [2.992, 1.661, 14.206], [3.766, 5.393, 8.3], [9.77, 1.144, 8.665], [4.413, 2.364, 6.709], [5.882, 10.202, 11.809], [8.202, 1.289, 9.069], [5.206, 3.574, 9.958], [1.189, 4.68, 8.06], [5.832, 3.13, 6.401], [1.753, 10.299, 12.406], [2.469, 7.542, 7.44], [9.342, 5.638, 5.512], [8.82, 5.479, 13.595], [3.166, 9.902, 11.576], [9.357, 4.074, 5.959], [6.7, 7.83, 8.425], [0.802, 9.751, 7.44], [1.288, 6.042, 10.134], [0.252, 5.694, 8.921], [4.373, 0.968, 5.861], [9.897, 6.681, 7.92], [2.63, 5.498, 5.977], [8.188, 7.69, 10.394], [3.447, 0.871, 8.862], [5.794, 1.232, 11.284], [0.44, 9.892, 10.053], [2.201, 3.921, 11.721], [8.134, 5.838, 12.185], [7.42, 2.819, 6.681], [1.883, 1.278, 8.679], [2.424, 8.561, 11.005], [0.444, 3.66, 5.871], [4.423, 2.023, 8.298], [1.805, 4.212, 6.603], [0.62, 0.262, 8.679], [7.111, 9.993, 12.792], [3.784, 10.035, 8.001], [9.432, 7.019, 6.38], [6.34, 7.835, 6.848], [4.442, 9.853, 12.548], [9.341, 5.325, 9.852], [7.19, 8.747, 9.688], [0.673, 2.073, 13.551], [8.34, 2.939, 5.273], [7.462, 1.465, 7.614], [0.928, 0.742, 16.422], [3.51, 0.474, 10.425], [0.863, 6.232, 17.966], [8.035, 6.065, 10.534], [2.322, 5.502, 11.304], [3.541, 6.37, 7.026], [8.438, 3.956, 7.357], [7.84, 10.221, 9.46], [2.795, 9.296, 5.703], [6.255, 2.737, 10.901], [5.598, 9.187, 6.283], [1.968, 6.362, 12.641], [0.24, 7.899, 5.837], [0.9, 9.14, 11.399], [7.788, 3.17, 21.709], [4.894, 1.28, 17.489], [3.232, 6.64, 19.574], [1.016, 8.462, 14.817], [7.788, 10.171, 21.709], [3.95, 1.416, 22.206], [2.948, 9.984, 18.228], [1.284, 6.665, 23.301], [7.832, 1.418, 23.666], [10.316, 6.667, 21.907], [10.316, 3.167, 21.909], [7.738, 3.027, 19.66], [2.579, 4.916, 23.677], [1.285, 3.165, 23.302], [7.24, 6.792, 17.791], [8.929, 1.433, 20.038], [6.188, 1.652, 19.628], [7.832, 4.918, 23.664], [6.539, 3.165, 23.296], [9.876, 10.403, 14.147], [9.202, 4.916, 22.193], [2.074, 3.334, 19.618], [4.847, 2.891, 18.695], [4.982, 10.268, 18.973], [0.138, 1.416, 23.722], [3.813, 4.745, 20.09], [8.046, 8.71, 15.054], [5.392, 1.415, 23.727], [3.597, 1.808, 19.904], [1.824, 7.564, 18.248], [1.285, 10.165, 23.302], [0.138, 4.917, 23.723], [2.538, 6.669, 21.72], [3.121, 9.784, 15.419], [1.462, 6.473, 14.491], [8.841, 4.822, 20.088], [3.507, 4.994, 16.301], [10.314, 10.165, 21.91], [6.301, 4.262, 18.783], [3.118, 3.599, 17.792], [5.063, 10.166, 21.914], [6.539, 6.664, 23.295], [2.579, 1.419, 23.678], [5.392, 8.414, 23.727], [1.398, 0.179, 14.55], [9.202, 1.416, 22.194], [8.132, 0.5, 16.508], [2.537, 3.17, 21.718], [7.789, 6.67, 21.709], [3.346, 8.361, 16.842], [7.714, 4.995, 14.75], [2.58, 8.418, 23.675], [3.951, 8.415, 22.204], [9.091, 8.376, 20.112], [8.38, 6.651, 19.46], [5.392, 4.915, 23.727], [7.831, 8.417, 23.663], [4.173, 8.383, 19.987], [9.62, 1.624, 17.208], [7.892, 0.273, 14.434], [0.138, 8.414, 23.724], [5.063, 3.166, 21.914], [5.173, 9.082, 17.211], [6.539, 10.164, 23.296], [9.202, 8.416, 22.193], [4.051, 6.399, 17.757], [1.299, 5.625, 16.539], [3.276, 6.912, 15.39], [5.063, 6.665, 21.912], [3.95, 4.915, 22.205], [2.537, 10.172, 21.719], [6.992, 9.643, 18.881], [2.225, 3.144, 13.357], [8.632, 10.131, 19.651], [4.358, 0.912, 15.542], [9.938, 2.859, 15.701], [6.114, 1.37, 14.689], [9.919, 4.29, 13.428], [2.509, 4.487, 14.617], [6.502, 3.323, 14.169], [10.281, 8.421, 12.232], [0.866, 2.043, 18.77], [1.409, 5.279, 19.213], [9.817, 6.534, 18.104], [8.429, 3.231, 17.752], [5.38, 4.176, 15.941], [7.208, 4.869, 16.894], [7.329, 8.831, 16.965], [10.021, 10.256, 18.342], [1.315, 0.246, 18.234], [8.404, 2.174, 13.75], [9.744, 8.5, 14.048]]}, "structure_after_r2SCAN": {"cell_angstrom": [10.5, 10.5, 29.0], "elements": "O O O O O O Si O Si Si Si O O O O O Si Si Si O O O O O O Si Si Si O O O Si O O O O Si O O O O Si O O O O Si Si O O Si Si O O Si O O O O O Si Si Si Si O O O Si O O O Si O O Hf O O Hf O Hf O O O Hf O Hf O O O O Hf O Hf Hf Hf Hf O O O O O O Hf O O O Hf O Hf O O O O Hf O O Hf Hf O O O Hf O O Hf O Hf O O O Hf Hf O O O Hf Hf O O O O Hf O O Ga Ga In O O O O In O O O O O O In In O Ga O Ga", "tags": "10111001101101000101001001100010000101111001000010001111001111100101010121112212222122111221211121121122211112112222121221122112211122122111222111111111111111111111", "positions_angstrom": [[7.709, 2.454, 10.069], [5.072, 6.774, 6.571], [6.529, 5.716, 9.901], [6.353, 3.729, 12.132], [9.897, 6.737, 14.196], [7.881, 7.636, 6.234], [1.552, 8.604, 6.576], [5.918, 9.117, 10.599], [4.925, 5.197, 9.664], [4.148, 9.952, 6.408], [10.014, 2.97, 13.878], [3.973, 5.889, 10.775], [2.979, 3.093, 6.478], [3.158, 1.811, 14.025], [3.766, 5.393, 8.3], [9.77, 1.144, 8.665], [4.413, 2.364, 6.709], [5.946, 10.255, 11.768], [8.202, 1.289, 9.069], [5.216, 3.611, 9.898], [1.189, 4.68, 8.06], [5.832, 3.13, 6.401], [1.833, 10.333, 12.324], [2.469, 7.542, 7.44], [9.342, 5.638, 5.512], [8.976, 5.612, 13.473], [3.259, 9.926, 11.543], [9.357, 4.074, 5.959], [6.7, 7.83, 8.425], [0.802, 9.751, 7.44], [1.32, 6.142, 10.067], [0.252, 5.694, 8.921], [4.373, 0.968, 5.861], [9.897, 6.681, 7.92], [2.63, 5.498, 5.977], [8.232, 7.712, 10.341], [3.447, 0.871, 8.862], [5.827, 1.285, 11.255], [0.461, 9.877, 10.027], [2.315, 4.046, 11.579], [8.167, 5.912, 12.125], [7.42, 2.819, 6.681], [1.883, 1.278, 8.679], [2.519, 8.598, 10.944], [0.444, 3.66, 5.871], [4.423, 2.023, 8.298], [1.805, 4.212, 6.603], [0.62, 0.262, 8.679], [7.22, 10.069, 12.695], [3.784, 10.035, 8.001], [9.432, 7.019, 6.38], [6.34, 7.835, 6.848], [4.521, 9.899, 12.534], [9.373, 5.313, 9.847], [7.2, 8.756, 9.671], [0.838, 2.216, 13.347], [8.34, 2.939, 5.273], [7.462, 1.465, 7.614], [1.115, 0.971, 16.253], [3.577, 0.517, 10.416], [1.063, 6.462, 17.82], [8.063, 6.09, 10.477], [2.406, 5.627, 11.198], [3.541, 6.37, 7.026], [8.438, 3.956, 7.357], [7.838, 10.232, 9.455], [2.795, 9.296, 5.703], [6.272, 2.788, 10.846], [5.598, 9.187, 6.283], [2.057, 6.483, 12.532], [0.24, 7.899, 5.837], [0.991, 9.155, 11.348], [8.045, 3.466, 21.491], [5.089, 1.536, 17.286], [3.464, 6.906, 19.367], [1.146, 8.613, 14.749], [8.045, 10.468, 21.491], [4.206, 1.713, 21.988], [3.131, 10.226, 18.021], [1.541, 6.962, 23.083], [8.089, 1.715, 23.448], [10.573, 6.964, 21.689], [10.572, 3.464, 21.691], [7.983, 3.329, 19.456], [2.836, 5.212, 23.459], [1.542, 3.462, 23.084], [7.437, 7.062, 17.608], [9.148, 1.719, 19.813], [6.419, 1.972, 19.407], [8.088, 5.214, 23.446], [6.796, 3.461, 23.078], [10.037, 10.554, 13.975], [9.459, 5.213, 21.976], [2.31, 3.576, 19.416], [5.103, 3.181, 18.452], [5.131, 10.566, 18.79], [0.395, 1.712, 23.504], [4.066, 5.025, 19.878], [8.209, 8.901, 14.938], [5.649, 1.711, 23.509], [3.863, 2.064, 19.695], [2.021, 7.801, 18.071], [1.542, 10.461, 23.084], [0.394, 5.214, 23.505], [2.795, 6.966, 21.502], [3.27, 9.964, 15.21], [1.59, 6.625, 14.382], [9.076, 5.119, 19.886], [3.708, 5.215, 16.114], [10.571, 10.462, 21.692], [6.548, 4.563, 18.6], [3.322, 3.848, 17.616], [5.32, 10.462, 21.696], [6.795, 6.961, 23.077], [2.836, 1.716, 23.46], [5.648, 8.711, 23.509], [1.544, 0.362, 14.398], [9.459, 1.713, 21.976], [8.32, 0.75, 16.316], [2.794, 3.467, 21.5], [8.046, 6.966, 21.491], [3.517, 8.576, 16.64], [7.901, 5.098, 14.632], [2.836, 8.715, 23.458], [4.208, 8.712, 21.986], [9.293, 8.662, 19.901], [8.572, 6.936, 19.265], [5.648, 5.212, 23.509], [8.088, 8.714, 23.445], [4.404, 8.663, 19.78], [9.813, 1.864, 17.022], [8.062, 0.445, 14.258], [0.394, 8.711, 23.506], [5.32, 3.462, 21.696], [5.334, 9.354, 16.996], [6.796, 10.461, 23.078], [9.459, 8.712, 21.975], [4.265, 6.658, 17.551], [1.498, 5.809, 16.414], [3.421, 7.106, 15.204], [5.32, 6.961, 21.694], [4.206, 5.212, 21.987], [2.794, 10.468, 21.502], [7.142, 9.93, 18.718], [2.395, 3.298, 13.216], [8.798, 10.412, 19.457], [4.518, 1.073, 15.376], [10.112, 3.04, 15.47], [6.283, 1.503, 14.531], [10.087, 4.453, 13.219], [2.683, 4.642, 14.478], [6.653, 3.47, 14.063], [10.378, 8.444, 12.191], [1.101, 2.281, 18.594], [1.624, 5.526, 19.068], [10.021, 6.793, 17.926], [8.674, 3.501, 17.553], [5.574, 4.352, 15.858], [7.449, 5.134, 16.718], [7.464, 9.091, 16.822], [10.197, 10.512, 18.157], [1.496, 0.482, 18.056], [8.562, 2.331, 13.53], [9.882, 8.639, 13.996]]}, "run_times": ["melt and quench of 2 cells with the learned potential PET-MAD, 64 runs (164 atoms): 2,065 to 4,685 s each on 4 vCPUs (AMD EPYC, Intel Xeon).", "r²SCAN relaxation, 128 runs (164 atoms): 97 to 764 s each on 16 vCPUs (AMD EPYC, Intel Xeon).", "HSE06 single point, 4 runs (164 atoms): 404 to 773 s each on 16 vCPUs (AMD EPYC, Intel Xeon)."]}